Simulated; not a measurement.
{"formula": "CsScSnI6", "space_group": "P312", "property": "orbital make-up of the electronic states", "method": {"name": "r²SCAN+rVV10, with Löwdin's projections of the states", "program": "our DFT code", "known_error": "In our tests on 61 crystals, our DFT code and VASP agreed within 0.05 eV on a centre and 1 point on a share nine times in ten, but another choice of orbitals often changes a share by 10 to 60% of itself, and typically moves a centre by 0.1 eV, or by 0.3 for an early metal's d and 0.7 for a metal's p."}, "notes": ["Our DFT code projects the states on free atoms' orbitals, made orthogonal by Löwdin's method, and our own script averages over energy, so counts and shares are approximate.", "A shell's centre is the mean energy of the middle 80% of its filled states, over all its element's atoms, and its marks are the means around their 10% and 90% points. Its count includes its share of the bonds, so a formally empty shell has one too.", "Energies are from the valence-band top, and states are counted down to −17 eV. A shell may have gaps between its marks, so its centre is a mean and needn't be a level. Weight in a distant band can pull a mark far out, and the centre too.", "The shares of the highest filled and the lowest empty state are means over any states that are degenerate with them. Those within 0.3 eV can differ, since a flatter band nearby can outweigh that state.", "The rest of the states lies in shells that aren't named, such as most elements' outer s, or in no orbital, as between the atoms. Most metals' empty p shells aren't projected on, so their neighbours' counts and shares take in part of that weight.", "The empty d shell of Cs isn't projected on, so the other atoms' shares take in part of that weight.", "The d shell of Sc is wide enough to take in part of the neighbours' states, so its weight in the filled states can be too high.", "These states are calculated without spin–orbit coupling, which would split Cs 5p, I 5p and Sn 5p.", "The remaining notes are on the crystal's structure and ground state.", "The gap of a halide in r²SCAN+rVV10 is typically 25 to 35% too narrow, by our tests.", "With spin–orbit coupling a gap in r²SCAN+rVV10 is usually too narrow, so it needn't be nearer the real one than the gap without."], "values": {"filled_shells": {"Cs 5p": {"electrons_per_atom": 6.0, "centre_eV": -7.91, "lower_mark_eV": -7.9, "upper_mark_eV": -7.9}, "Sc 3d": {"electrons_per_atom": 1.6, "centre_eV": null, "lower_mark_eV": null, "upper_mark_eV": -1.2}, "Sn 5s": {"electrons_per_atom": 2.0, "centre_eV": -5.08, "lower_mark_eV": -7.6, "upper_mark_eV": 0.0}, "Sn 5p": {"electrons_per_atom": 1.7, "centre_eV": null, "lower_mark_eV": null, "upper_mark_eV": -1.6}, "I 5p": {"electrons_per_atom": 5.4, "centre_eV": -1.83, "lower_mark_eV": -3.2, "upper_mark_eV": -0.8}}, "shares_within_0.3_eV_of_the_valence_band_top_percent": {"I 5p": 73, "Sn 5s": 22, "Sc 3d": 4, "the rest": 2}, "shares_within_0.3_eV_of_the_conduction_band_bottom_percent": {"Sc 3d": 85, "I 5p": 8, "Sn 5p": 3, "the rest": 3}, "shares_of_the_highest_filled_state_percent": {"I 5p": 73, "Sn 5s": 22, "Sc 3d": 4, "the rest": 1}, "shares_of_the_lowest_empty_state_percent": {"Sc 3d": 87, "I 5p": 6, "Sn 5p": 4, "the rest": 3}}, "structure": {"cell": {"a": 7.814, "c": 8.285}, "sites": [["Cs", "1a", 0, 0, 0], ["Sc", "1d", "1/3", "2/3", 0.5], ["Sn", "1f", "2/3", "1/3", 0.5], ["I", "6l", 0.0246, 0.3781, 0.294]], "relaxed_in": "r²SCAN+rVV10", "starting_structure": "a calculated one from the Alexandria database"}, "ground_state": {"method": "r²SCAN+rVV10", "program": "our DFT code", "energy_above_hull_meV_per_atom": 57, "magnetic_order": "none"}, "notes_on_the_results": {"notes": ["Part of Sc 3d lies far down, among the s bands, which pull its lower mark down to −7.0 eV, and can pull its centre too, which comes out at −2.18 eV, so neither is given as a value.", "Part of Sn 5p lies far down, among the s bands, which pull its lower mark down to −11.7 eV, and can pull its centre too, which comes out at −3.65 eV, so neither is given as a value.", "The highest energy at which Cs 5p holds most of the states is −7.84 eV, and the next band begins 1.45 eV above that."]}, "run_times": {"this_property": ["Our DFT code, r²SCAN+rVV10 single point with density of states (9 atoms, 48 k-points, 448-point k-mesh for the density of states): 81 s on 16 vCPUs (Intel Xeon)."]}}